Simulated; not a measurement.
{"formula": "Gd2TiO5", "space_group": "Pnma", "property": "Mössbauer parameters", "of": {"nucleus": "155Gd"}, "method": {"name": "r²SCAN", "program": "dft", "known_error": "In our tests its isomer shifts missed 17 measured ones by 0.02 mm/s on average, of a range of 0.7."}, "notes": ["The parameters are for atoms at rest. Velocities are for the γ ray of 86.5 keV. The coupling is eQVzz, for the ground level's tabulated quadrupole moment Q of +1270 mb (Stone, IAEA, INDC(NDS)-0833, 2021). A site's number counts its element's sites in the structure's order.", "The isomer shift is against a source in SmPd₃, from the density at the nucleus by a straight line that is fitted to the measured shifts of 17 sites. Thirteen of those sites are in closely related silicides, and none is in an oxide. In our tests on three metals, Vzz was 0.4 to 1.6 times the measured one.", "Spin–orbit coupling is left out, which can move the gradients at and beside Gd. In our tests it moved some heavy elements' by next to nothing, and Bi's in Bi₂Se₃ by over half.", "The gradients are those of the magnetic state, whose order, uneven filling of the orbitals or slight distortion can give a site a gradient or an asymmetry that the structure's symmetry forbids.", "The remaining notes are on the crystal's structure and ground state.", "A crystal with this formula and space group has been made, but this one began from another, predicted structure, and needn't have the same arrangement of atoms.", "In a wide-gap oxide of Ti, V, Nb, Ta, Mo or W, the gap in r²SCAN is typically 0 to 15% below the measured edge of absorption, by our tests.", "r²SCAN can choose the wrong magnetic order, or give one to a crystal that really has none."], "caution": "The crystal's structure or ground state is in some doubt; see the notes after the results.", "values": {"sites": {"Gd1": {"isomer_shift_mm_per_s": 0.51, "quadrupole_coupling_mm_per_s": 10.9, "Vzz_1e21_V_per_m2": 24.8, "asymmetry": 0.59, "Vzz_axis": "at 81° to its shortest bond (to O)"}, "Gd2": {"isomer_shift_mm_per_s": 0.55, "quadrupole_coupling_mm_per_s": 9.69, "Vzz_1e21_V_per_m2": 22.0, "asymmetry": 0.31, "Vzz_axis": "at 72° to its shortest bond (to O)"}}, "mean_isomer_shift_mm_per_s": 0.53}, "structure": {"cell": {"a": 7.558, "b": 3.632, "c": 15.633}, "sites": [["Gd", "4c", 0.1237, 0.25, 0.2398], ["Gd", "4c", 0.1444, 0.25, 0.5743], ["Ti", "4c", 0.1407, 0.25, 0.9178], ["O", "4c", 0.2675, 0.25, 0.8195], ["O", "4c", 0.356, 0.25, 0.9864], ["O", "4c", 0.3912, 0.25, 0.4555], ["O", "4c", 0.391, 0.25, 0.1703], ["O", "4c", 0.4161, 0.25, 0.6476]], "relaxed_in": "r²SCAN", "starting_structure": "a calculated one from the Alexandria database"}, "ground_state": {"method": "r²SCAN", "program": "dft", "energy_above_hull_meV_per_atom": 46, "magnetic_order": "ferrimagnetic", "kind_of_order_is_decided_in_this_method": false}, "notes_on_the_results": {"notes": ["No hyperfine field is given, since in our tests at Eu and Gd its contact part was 3 to 8 times the whole measured field.", "The remaining notes are on the crystal's structure and ground state.", "The crystal lies 46 meV per atom above another structure of this formula, one from the Materials Project in space group Pnma too but with its atoms arranged differently.", "The magnetic order is undecided, since the lowest states are too close to rank with confidence.", "The gap depends on the order: in r²SCAN and on the same k-points, another state, with opposed spins and no net moment, has a gap that is 0.05 eV wider."]}, "run_times": {"this_property": ["r²SCAN single point with electric field gradients (32 atoms, 96 k-points, spin-polarised): 3.3 min on 16 vCPUs (AMD EPYC)."]}}